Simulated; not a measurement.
{"film": "amorphous In–Ga–Zn oxide (In:Ga:Zn = 1:2:1)", "defect": "an oxygen vacancy", "method": "Plane-wave PAW DFT in VASP 6.6.1, with the potentials In_d, Ga_d_GW, Zn, O and H, at 450 eV, in a periodic amorphous cell of about 72 metal atoms, made self-consistent at the one k-point (¼, ¼, ¼). Each run begins with a rough one in PBEsol, which in a charged cell gives a BRMIX warning, as it starts from neutral atoms. Every run is a single point at a structure that r²SCAN relaxed in our DFT code, in a cell that a learned potential had quenched. A defect's structure is a minimum from a search about one site. It needn't be the lowest there, nor its charge the stable one. The cell has one defect for about 100 O, and a uniform background cancels any charge. Its O are matched to the perfect film's by the least movement, which also names any vacant site, and a distance from the defect is from the nearest of that site and its H. r²SCAN and LAK are meta-GGAs, and HSE06 is a screened hybrid. A quadrupole coupling, as NMR sees it, is C_Q = eQV_zz/h, where V_zz is the largest principal value in size of the electric field gradient at the nucleus, with the atoms at rest and no spin. η is that tensor's asymmetry, from 0 to 1, and near 1 the sign of C_Q means little. Q is 2.85783 for ²H, −25.58 for ¹⁷O, 772 for ¹¹⁵In, 107 for ⁷¹Ga and 122 for ⁶⁷Zn, in mb (Pyykkö, Mol. Phys. 116, 1328, 2018), the last good to 8%. The cores are frozen, so their polarisation is left out. The atoms described are any H, any hydroxyl's O, the nearest metal to any H on metal and, where electrons are trapped, the nearby metal or pair of metals whose spheres gain most s electrons in r²SCAN. Beside an H, those must also match the metals that hold the electrons in our DFT code. If that leaves no O or no metal, the most changed one is added, which is that within 4 Å whose 1s level the defect moves most, up or down. In, Ga and Zn count as bonded to O within 2.65, 2.35 and 2.5 Å, and to H within 2.45, 2.2 and 2.25, and H to O within 1.3.", "film's_making": "The film is modelled by 8 cubic, periodic and stoichiometric cells of 171 atoms, with no surface and no hydrogen of their own. A learned potential cooled each from a melt, at 10 K/ps from 1,900 to 700 K, at no pressure. r²SCAN relaxed the cells to zero pressure, though a cube keeps a shear stress of about 1 GPa, and aged them: it put a vacancy (neutral, and +2) or a proton at each O, or a hydride beside each metal atom, relaxed, undid that and relaxed again, and kept any form that was over 0.04 eV lower with no O–O or metal–metal bond. A wider search can still find lower ones. A sputtered or ALD film isn't made so, and its structure may differ.", "known_errors": "Against PySCF's r²SCAN with all electrons in 11 small molecules, the gradients at In, Ga and Zn were on average 10 to 12% too small with the usual potentials, and 2 to 4% with semicore ones, which free the next s and p shells. With either they were about 4% too small at O, and 3% too large at H. In four cells of amorphous InGaZnO₄, semicore potentials raised In's by 10%, Ga's by 9% and Zn's by 4%. No value here is corrected for that. In five defects' cells with the usual potentials, a cutoff of 600 eV or four k-points moved an element's in r²SCAN by under 1% on average. No larger cell was tried, and no second code has repeated a film.", "lab_check": "Against seven measured couplings of Zn, Ga and O in crystalline oxides and hydroxides, r²SCAN's median miss was 20%, which misses our bar of 15%, LAK's 20% and HSE06's 18%. r²SCAN's were 20 to 26% too small at three Ga, 43% at the one Zn, and up to 17% too large at three O. With semicore potentials, which we tried afterwards, its median miss was 18%. We found none at In or H, or in a film.", "series": "Quadrupole couplings: oxygen vacancies in amorphous In–Ga–Zn oxide (In:Ga:Zn = 1:2:1)", "cell": {"name": "cell 4, site 84", "atoms_with_no_defect": "In18 Ga36 Zn18 O99", "side_Å": 12.97, "film's_density_g/cm³": 5.66}, "charge": "0", "metals_about_the_vacant_site_in_the_perfect_film": "Ga3", "atoms_within_4_Å_of_the_defect_or_described_below,_by_their_numbers_in_this_cell,_xyz_in_Å": "the vacant site: 0.00 0.00 0.00; Ga 53: 1.51 -0.10 -0.54; Ga 35: -0.24 -1.57 0.39; Ga 34: -1.34 1.96 0.07; O 86: 1.80 1.82 -0.42; O 100: -0.27 2.13 1.56; O 136: -2.01 -1.55 0.96; O 123: 1.58 -0.54 -2.33; O 147: -0.48 -2.74 -1.21; O 98: 0.75 -2.52 1.62; O 110: -0.62 2.63 -1.54; O 167: -2.93 1.04 -0.10; Ga 43: 1.55 2.55 1.28; O 151: -1.20 0.23 -3.02; O 159: 3.26 -0.60 0.05; Zn 63: -1.41 -1.63 -2.64; Zn 64: -3.27 -0.12 1.47; O 168: 2.54 1.28 2.19; Ga 49: 1.41 3.02 -1.80; O 102: -2.42 0.51 3.10; Zn 65: 1.40 -3.51 -1.27", "nuclei": [{"nucleus": "¹⁷O of atom 100", "is": "the most changed O within 4 Å", "neighbours_(and_how_many_O_each_metal_has)": "Ga at 1.84 Å (4 O), Ga at 1.89 Å (4 O), In at 2.17 Å (5 O)", "from_the_defect_Å": 2.66, "in_the_perfect_film": "Ga at 1.86 Å (4 O), Ga at 1.91 Å (4 O), In at 2.14 Å (5 O)", "moved_from_there_Å": 0.23, "in_the_perfect_film_in_r²SCAN": {"C_Q_MHz": 6.53, "η": 0.08}, "C_Q_MHz": {"r²SCAN": 6.24, "LAK": 5.83, "HSE06": 6.46}, "η": {"r²SCAN": 0.38, "LAK": 0.42, "HSE06": 0.36}}, {"nucleus": "⁷¹Ga of atom 53", "is": "a metal with a share of the trapped electrons", "neighbours": "O at 1.84, 1.92 and 1.94 Å; nearest metal Ga at 2.47 Å", "from_the_defect_Å": 1.61, "in_the_perfect_film": "O at 1.81, 1.85, 1.85 and 1.89 Å; nearest metal Ga at 3.10 Å", "moved_from_there_Å": 0.32, "s_electrons_gained_in_r²SCAN": 0.09, "in_the_perfect_film_in_r²SCAN": {"C_Q_MHz": 18.7, "η": 0.03}, "C_Q_MHz": {"r²SCAN": -18.5, "LAK": -20.0, "HSE06": -19.6}, "η": {"r²SCAN": 0.9, "LAK": 0.84, "HSE06": 0.89}}, {"nucleus": "⁷¹Ga of atom 35", "is": "a metal with a share of the trapped electrons", "neighbours": "O at 1.84, 1.86 and 1.99 Å; nearest metal Ga at 2.47 Å", "from_the_defect_Å": 1.64, "in_the_perfect_film": "O at 1.81, 1.81, 1.87 and 1.89 Å; nearest metal Zn at 3.05 Å", "moved_from_there_Å": 0.32, "s_electrons_gained_in_r²SCAN": 0.08, "in_the_perfect_film_in_r²SCAN": {"C_Q_MHz": -12.5, "η": 0.76}, "C_Q_MHz": {"r²SCAN": 23.3, "LAK": 23.9, "HSE06": 24.3}, "η": {"r²SCAN": 0.48, "LAK": 0.55, "HSE06": 0.5}}], "other_atoms_within_4_Å": {"columns": "the atom (and its neighbours), its distance from the defect in Å, C_Q in MHz in the perfect film in r²SCAN, the same here in r²SCAN, LAK and HSE06, and η here in r²SCAN", "rows": ["Ga 34 (4 O) 2.38 -11.9 21.1 21.3 22.2 0.69", "O 86 (Ga3) 2.59 4.57 4.95 4.71 5.10 0.29", "O 136 (Ga2Zn) 2.71 5.15 5.55 5.12 5.77 0.60", "O 123 (InGaZn) 2.87 4.42 4.70 4.42 4.89 0.69", "O 147 (Ga2Zn2) 3.03 2.95 2.87 2.72 2.94 0.24", "O 98 (Ga2) 3.09 -6.06 -5.56 -5.23 -5.83 0.69", "O 110 (In2Ga2) 3.11 -2.76 -3.41 -3.34 -3.43 0.31", "O 167 (Ga2Zn) 3.11 5.41 5.46 5.14 5.61 0.52", "Ga 43 (4 O) 3.25 -18.4 -19.0 -19.1 -19.9 0.47", "O 151 (In2Zn) 3.26 5.56 5.39 4.96 5.68 0.45", "O 159 (Ga3) 3.32 6.06 6.04 5.64 6.28 0.08", "Zn 63 (4 O) 3.41 -15.6 -14.2 -14.6 -14.9 0.73", "Zn 64 (4 O) 3.59 10.4 11.9 12.1 12.2 0.59", "O 168 (Ga3) 3.59 6.11 6.13 5.70 6.36 0.18", "Ga 49 (5 O) 3.79 10.6 10.1 10.1 10.2 0.13", "O 102 (InGaZn) 3.96 5.58 5.66 5.20 5.90 0.58", "Zn 65 (4 O) 3.99 -16.8 -17.0 -17.3 -17.8 0.53"]}, "run_times": ["r²SCAN ground state, with core levels and field gradients, in VASP, 2 runs (170 to 171 atoms): 414 to 1,137 s each on 16 vCPUs (AMD EPYC, Intel Xeon).", "LAK ground state, with core levels and field gradients, in VASP (170 atoms): 635 s on 16 vCPUs (Intel Xeon).", "HSE06 ground state, with core levels and field gradients, in VASP (170 atoms): 1,942 s on 16 vCPUs (AMD EPYC)."]}